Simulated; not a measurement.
{"kind": "a ferroelectric domain wall in a random alloy", "material": "Zn₀.₅₈₃Mg₀.₄₁₇O", "phase": "wurtzite (P6₃mc), whose non-polar parent has flat hexagonal layers. That phase is assumed, and needn't be the stable one, nor switch in practice", "condition": "on its own relaxed lattice", "wall": "180° wall on (11-20), the armchair inversion boundary", "method": "Plane-wave PAW DFT at 0 K, with no applied field and no zero-point energy, in the DFT code, whose builds are named with the runs below. The main method is r²SCAN+rVV10, on whose forces the structures were relaxed. The periodic cell has 240 sites and two walls, and is 24 Å long. It holds one random arrangement (number 1), with the guests spread evenly over the planes, and its lattice is the single domain's, relaxed in the host's shape. The wall's energy is the mean of four walls, from two cells in which the domains have changed places, so that the alloy's local preference for either domain cancels. One wall was then put at four places, 1.6 Å apart, which climbing elastic bands join, with the wall held flat, so that all the rows of atoms in one plane reverse together. A wall that moves row by row meets lower barriers. The learned potential PET-MAD proposed starts and steps. It relaxed 6 shaken copies of each single domain, 11 of each place of the wall and several starting paths for each band, and DFT tried the lowest. A copy of a single domain in which a row had reversed wasn't counted, though in a rich alloy one can be lower. The values in r²SCAN, PBEsol, LDA and HSE06 are single points on the main method's structures, stretched as each one's lattice of the pure host is, which tend to agree better than separate relaxations would. In a rich alloy the pure host's stretch leaves the other methods under stress. The DFT code's energies are on a shifted 2×2×1 k-mesh, at a cutoff of 540 eV (510 in HSE06). Its search for lower electronic states was on for each of those points, which were closed shells, without spin.", "numerical_checks": "One arrangement in a small cell is only a sample. Along one series of AlScN the wall's energy strayed from a smooth trend by up to about 20%. Barriers hold only for the cell that is named, since in AlN eight lone defects' effects on one changed by 100% of their mean size, on average, in a cell of twice the area.", "series": ["The 180° wall on (11-20), the armchair inversion boundary, in ZnO alloyed with Mg, in arrangement 1, changing the share of its Zn that is replaced", "The 180° wall on (11-20), the armchair inversion boundary, in ZnO with about 42% of its Zn replaced, in arrangement 1, changing the guests"], "lab_check": "No measured barrier or binding energy was found, nor any directly measured wall energy, so those are unchecked. The main method met five of six marks on walls' structure and gap, which were set beforehand. At GaN's (10-10) wall one domain's Ga layers lie 7.5 pm along c from the other's N layers, against a measured 8 ± 1 (7% less), and the wall expands by 4.7 pm, against 0 ± 4, which is the miss (1.7% of the planes' spacing; Labat et al., doi:10.1021/acsnano.5b03857). That plane is lower than (11-20), as is seen. The gap there is unchanged within 0.4%, where luminescence suggests a fall of 0.55% (arXiv:1607.04036). That met its mark only barely, so small changes of a gap shouldn't be trusted. In GaN with 31% Sc, the steps between facing columns are 2% larger for the metals, and 15% smaller for N, than those imaged in a film that its authors modelled at that share (arXiv:2312.08645).", "wall_energy_mJ_per_m2": {"r²SCAN+rVV10": 192, "r²SCAN": 176, "PBEsol": 171, "LDA": 195, "HSE06": 157}, "mean_barrier_of_the_three_steps_in_both_directions_mJ_per_m2": {"r²SCAN+rVV10": 129, "r²SCAN": 128, "PBEsol": 123, "LDA": 136, "HSE06": 129}, "agreement": "The methods agree on the sign of the wall's energy, and span 19% of the largest value. The methods agree on the sign of the mean barrier to one step of the wall, and span 10% of the largest value.", "frame": "The wall lies in the xy plane, with the domain A above it and B below, and a step moves it upwards, so that B grows. From the non-polar parent, A's cations are shifted against its anions towards +x, and B's towards −x, and at a 90° wall both towards +z as well. A row is a line of atoms along x.", "steps": [{"band": 1, "cations_in_the_rows_that_reverse": {"Zn": 5, "Mg": 3}, "barrier_upwards_and_downwards_eV": {"r²SCAN+rVV10": [0.933, 0.966], "r²SCAN": [0.933, 0.966], "PBEsol": [0.9, 0.936], "LDA": [0.977, 1.015], "HSE06": [0.936, 0.97]}}, {"band": 2, "cations_in_the_rows_that_reverse": {"Mg": 4, "Zn": 4}, "barrier_upwards_and_downwards_eV": {"r²SCAN+rVV10": [0.909, 0.88], "r²SCAN": [0.914, 0.885], "PBEsol": [0.85, 0.817], "LDA": [0.912, 0.876], "HSE06": [0.941, 0.909]}}, {"band": 3, "cations_in_the_rows_that_reverse": {"Zn": 5, "Mg": 3}, "barrier_upwards_and_downwards_eV": {"r²SCAN+rVV10": [0.946, 0.947], "r²SCAN": [0.945, 0.946], "PBEsol": [0.915, 0.913], "LDA": [0.996, 0.994], "HSE06": [0.948, 0.951]}}], "in_r²SCAN+rVV10": {"lattice_Å": {"a": 3.242, "c": 5.146}, "shift_between_the_domains_as_a_share_of_the_pure_host's": 0.954, "wall's_area_in_the_cell_Å2": 115.6, "pure_host's_wall_energy_mJ_per_m2": 213, "bonds_and_charges": {"about": "An ion's neighbours are the counter-ions within 1.27 times the mean of its three shortest bonds.", "in_a_single_domain": {"Zn": {"ions_by_number_of_neighbours": {"4": 70}, "shortest_mean_longest_bond_Å": [1.956, 1.973, 1.992], "least_and_most_Bader_charge": [1.26, 1.28]}, "O": {"least_and_most_Bader_charge": [-1.72, -1.29]}, "Mg": {"ions_by_number_of_neighbours": {"4": 50}, "shortest_mean_longest_bond_Å": [1.951, 1.961, 1.976], "least_and_most_Bader_charge": [1.73, 1.74]}}, "within_2.9_Å_of_the_walls": {"Zn": {"ions_by_number_of_neighbours": {"4": 38}, "shortest_mean_longest_bond_Å": [1.927, 1.972, 2.054], "least_and_most_Bader_charge": [1.26, 1.28]}, "O": {"least_and_most_Bader_charge": [-1.63, -1.3]}, "Mg": {"ions_by_number_of_neighbours": {"4": 26}, "shortest_mean_longest_bond_Å": [1.93, 1.959, 2.008], "least_and_most_Bader_charge": [1.73, 1.74]}}}}, "gap_on_the_k-mesh,_which_misses_Γ,_in_a_single_domain_and_with_the_walls_eV": {"r²SCAN+rVV10": [2.81, 2.8], "HSE06": [4.02, 4.0]}, "structure_in_r²SCAN+rVV10": {"about": "The atoms within 2.9 Å of the plane where the domains were joined, in Å.", "cell": [[10.292, 0.0, 0.0], [0.0, 11.232, 0.0], [0.007, 2.808, 24.462]], "atoms": ["Mg -0.411 4.602 -2.458", "Zn 2.161 6.472 -2.470", "O 0.178 6.465 -2.471", "O 2.750 4.589 -2.473", "Mg -0.430 10.202 -2.468", "Zn 2.151 0.841 -2.455", "O 0.171 0.839 -2.459", "O 2.756 10.200 -2.462", "Mg 4.722 4.591 -2.449", "Zn 7.298 6.456 -2.446", "O 5.318 6.456 -2.469", "O 7.916 4.591 -2.485", "Mg 4.722 10.234 -2.474", "Zn 7.299 0.841 -2.485", "O 5.321 0.852 -2.466", "O 7.898 10.199 -2.460", "Zn -0.406 1.811 -0.863", "Zn 2.184 3.622 -0.869", "O 0.153 3.657 -0.858", "O 2.785 1.782 -0.860", "Zn -0.368 7.429 -0.859", "Mg 2.178 9.267 -0.851", "O 0.171 9.290 -0.857", "O 2.729 7.411 -0.854", "Mg 4.786 1.806 -0.853", "Zn 7.325 3.657 -0.881", "O 5.294 3.668 -0.844", "O 7.832 1.785 -0.851", "Zn 4.768 7.418 -0.860", "Mg 7.309 9.252 -0.856", "O 5.310 9.286 -0.866", "O 7.885 7.404 -0.850", "Mg 0.212 10.232 0.861", "Zn 2.817 0.812 0.856", "O -0.373 0.848 0.858", "O 2.214 10.211 0.865", "Mg 0.229 4.592 0.857", "Zn 2.778 6.450 0.859", "O -0.312 6.455 0.852", "O 2.232 4.585 0.859", "Zn 5.396 10.222 0.875", "Mg 7.925 0.850 0.868", "O 4.868 0.854 0.861", "O 7.437 10.205 0.844", "Mg 5.385 4.611 0.861", "Zn 7.947 6.448 0.867", "O 4.816 6.460 0.851", "O 7.391 4.588 0.863", "Zn 0.259 7.416 2.461", "Mg 2.834 9.284 2.458", "O -0.358 9.283 2.470", "O 2.243 7.413 2.473", "Zn 0.253 1.789 2.454", "Zn 2.838 3.649 2.474", "O -0.335 3.657 2.470", "O 2.243 1.771 2.462", "Zn 5.404 7.394 2.454", "Mg 7.966 9.258 2.454", "O 4.805 9.275 2.475", "O 7.382 7.398 2.476", "Mg 5.380 1.778 2.502", "Zn 7.980 3.631 2.476", "O 4.810 3.646 2.459", "O 7.343 1.776 2.483"]}, "run_times": ["r²SCAN+rVV10 relaxation of the unit cell, with starts or steps proposed by the learned potential PET-MAD, and its Berry phases (4 atoms): 22 s on 8 vCPUs (AMD EPYC).", "r²SCAN+rVV10 relaxations and elastic bands of a clean wall in the DFT code, with starts or steps proposed by the learned potential PET-MAD (60 atoms): 844 s on 8 vCPUs (AMD EPYC).", "r²SCAN+rVV10 single points, with a search for lower electronic states (60 atoms): 84 s on 8 vCPUs (AMD EPYC).", "r²SCAN+rVV10 relaxations of the alloy's two single domains, in the DFT code, with starts or steps proposed by the learned potential PET-MAD (240 atoms): 415 s on 16 vCPUs (Intel Xeon).", "r²SCAN+rVV10 relaxations of the alloy with the wall at one place, in the DFT code, with starts or steps proposed by the learned potential PET-MAD, 5 runs (240 atoms): 227 to 365 s each on 16 vCPUs (AMD EPYC, Intel Xeon, Intel Xeon 6975P-C).", "r²SCAN+rVV10 elastic bands of one step of the wall, in the DFT code, with starts or steps proposed by the learned potential PET-MAD, 3 runs (240 atoms): 1,533 to 1,907 s each on 16 vCPUs (AMD EPYC, Intel Xeon 6975P-C).", "r²SCAN+rVV10 single points, with a search for lower electronic states (240 atoms): 1,200 s on 16 vCPUs (Intel Xeon 6975P-C).", "r²SCAN relaxation of the unit cell, with starts or steps proposed by the learned potential PET-MAD, and its Berry phases (4 atoms): 23 s on 8 vCPUs (AMD EPYC).", "r²SCAN single points, with a search for lower electronic states (240 atoms): 709 s on 16 vCPUs (AMD EPYC).", "PBEsol relaxation of the unit cell, with starts or steps proposed by the learned potential PET-MAD, and its Berry phases (4 atoms): 19 s on 8 vCPUs (AMD EPYC).", "PBEsol single points, with a search for lower electronic states (240 atoms): 1,227 s on 16 vCPUs (AMD EPYC 9755).", "LDA relaxation of the unit cell, with starts or steps proposed by the learned potential PET-MAD, and its Berry phases (4 atoms): 22 s on 8 vCPUs (AMD EPYC).", "LDA single points, with a search for lower electronic states (240 atoms): 710 s on 16 vCPUs (Intel Xeon 6975P-C).", "HSE06 relaxation of the unit cell, with starts or steps proposed by the learned potential PET-MAD (4 atoms): 25 s on 8 vCPUs (AMD EPYC).", "HSE06 single points, with a search for lower electronic states (240 atoms): 283 s on one H100."]}